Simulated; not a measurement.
{"formula": "NaCuSnS3", "space_group": "P2_1/m", "property": "effective masses", "method": {"name": "r²SCAN without spin–orbit coupling or phonons, as the bare bands' conductivity masses, averaged over each edge's carriers at 300 K", "program": "The DFT code and BoltzTraP2 26.3.1"}, "notes": ["A carrier's mass is the harmonic mean over directions.", "The distance to the next band is the least at one k-point, among the states within 0.1 eV of the edge.", "Values are capped at 50 mₑ. A heavier mass is only rough, and the interpolation's noise can make it far too light.", "Coordinates of k are in the reciprocal axes of the conventional cell.", "The remaining notes are on the crystal's structure and ground state.", "r²SCAN puts Cu's and Ag's filled d levels too high, so such a compound's gap is typically 0.6 to 1.1 eV too narrow, and can close."], "caution": "Some of these results are doubtful; see the notes after them.", "values": {"electron_mass_mₑ": 0.59, "electron_masses_by_direction_mₑ": {"along b": 0.23, "at 19° from a": 2.4, "at 19° from the normal to the ab plane": 3.1}, "electron_density_of_states_mass_mₑ": 1.1, "effective_density_of_conduction_states_at_300_K_per_cm3": 3e+19, "conduction_bottom_at": "zone-boundary point k = (0, 0, 0.5)", "distance_to_the_next_conduction_band_eV": 0.13, "hole_mass_mₑ": 1.2, "hole_masses_by_direction_mₑ": {"along b": 0.41, "along [101]": "over 50", "at 17° from [10−1]": "over 50"}, "hole_density_of_states_mass_mₑ": 5.6, "effective_density_of_valence_states_at_300_K_per_cm3": 3.3e+20, "valence_top_at": "Γ", "distance_to_the_next_valence_band_eV": 0.44}, "structure": {"cell": {"a": 7.217, "b": 3.809, "c": 9.841, "beta": 107.71}, "sites": [["Na", "2e", 0.165, 0.25, 0.1901], ["Cu", "2e", 0.903, 0.25, 0.4381], ["Sn", "2e", 0.3612, 0.25, 0.8263], ["S", "2e", 0.0065, 0.25, 0.681], ["S", "2e", 0.5704, 0.25, 0.325], ["S", "2e", 0.7119, 0.25, 1.0007]], "relaxed_in": "r²SCAN", "starting_structure": "a calculated one from the Alexandria database"}, "ground_state": {"method": "r²SCAN", "program": "dft", "energy_above_hull_meV_per_atom": 49, "magnetic_order": "none"}, "notes_on_the_results": {"notes": ["The valence band comes within 0.02 eV of its top at the zone-boundary point k = (0, 0, 0.5) too.", "Holes, whose edge lies at Γ: 0.41 mₑ along b, 61 along [101] and 720 at 17° from [10−1], with a harmonic mean of 1.21. Their band comes within 0.02 eV of that edge at the zone-boundary point k = (0, 0, 0.5), where the gap counts as direct. Their density-of-states mass, with all bands and valleys, is 5.56 mₑ. At the edge's own wavevector, the next band lies 0.57 eV lower. Among the states within 0.1 eV of the edge, that vertical distance falls to about 0.44 eV.", "The gap of these bands, 0.21 eV, is well under HSE06's with spin–orbit coupling, 0.87, so a light band's mass is probably too light."], "on_the_method": {"known_error": "These bands' gap is far from HSE06's, which our tests don't cover, and a light band's mass can then be off by a factor of two or more."}}, "run_times": {"this_property": ["r²SCAN single point with band energies, 6 runs (12 atoms, 96 k-points): from 5 s (bands at 64 k-points) to 8 s (bands at 320 k-points) on 16 vCPUs (AMD EPYC), summing to 38 s.", "BoltzTraP2, band interpolation and Boltzmann transport (12 atoms, 3 bands, 621 irreducible k-points): 27 s on 4 vCPUs (AMD EPYC).", "Together these used 12 vCPU-minutes."]}}